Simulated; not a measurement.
{"formula": "LiHgOCl", "space_group": "Pmma", "property": "relaxed structure and formation energy", "method": {"name": "r²SCAN+rVV10", "program": "dft", "known_error": "On layered crystals in our tests, it missed measured formation enthalpies by 0.08 eV per atom and volumes by 1.9% on average. Its competing phases and elements may have used any of our builds. Put on one zero, their energies agreed within 0.13 meV per atom in nine of ten, but about one magnetic run in fifty ended in another state."}, "notes": ["A learned potential took the relaxation's first steps, and DFT finished it. No distortion of lower symmetry was looked for, except any that an order of spins or orbitals brings, so the crystal may be unstable against one.", "The values with spin–orbit coupling rest on a further run, with no atom moved. All the others leave it out.", "The hull is built from a list of measured and predicted phases of these elements, in the same method. Most of those were relaxed by a learned potential and then loosely by DFT, which in a few left the potential's cell as it was.", "A label such as Hg1 counts that element's sites, in the structure's order.", "The formation energy is relative to bcc Li, solid Hg, O₂ molecules and Cl₂ molecules.", "Our list of phases has no other structure of this formula, so none was compared.", "The gap in r²SCAN+rVV10 is typically 20 to 30% too narrow, by our tests."], "structure": {"cell": {"a": 9.208, "b": 3.53, "c": 8.785}, "sites": [["Li", "4i", 0.0607, 0, 0.2936], ["Hg", "2b", 0, 0.5, 0], ["Hg", "2f", 0.25, 0.5, 0.7411], ["O", "4j", 0.0284, 0.5, 0.766], ["Cl", "2e", 0.25, 0, 0.0779], ["Cl", "2e", 0.25, 0, 0.4794]], "relaxed_in": "r²SCAN+rVV10", "before_relaxation": {"source": "a calculated one, made by putting other elements into a structure from the Materials Project or the Crystallography Open Database and relaxing it with the learned potential PET-OMat", "space_group": "Pmma", "cell": {"a": 9.258, "b": 3.685, "c": 8.917}, "sites": [["Li", "4i", 0.0629, 0, 0.2894], ["Hg", "2b", 0, 0.5, 0], ["Hg", "2f", 0.25, 0.5, 0.734], ["O", "4j", 0.0254, 0.5, 0.7644], ["Cl", "2e", 0.25, 0, 0.077], ["Cl", "2e", 0.25, 0, 0.4791]]}}, "values": {"formation_energy_eV_per_atom": -1.271, "energy_above_hull_meV_per_atom": 23, "cohesive_energy_eV_per_atom": 2.9, "band_gap_eV": 2.26, "gap_is_direct": true, "least_direct_gap_eV": 2.26, "density_g_per_cm3": 6.02, "volume_Å3_per_atom": 17.85, "magnetic_order": "none", "formation_energy_with_spin_orbit_eV_per_atom": -1.271, "band_gap_with_spin_orbit_eV": 2.21, "least_direct_gap_with_spin_orbit_eV": 2.21, "dimensions_of_bonding": 2, "is_polar": false, "nearest_neighbours_Å": {"Li–O": 2.02, "Hg–O": 2.05, "Li–Cl": 2.39}, "neighbours": {"Li": "2 O at 2.02 Å (122° apart) and 2 Cl at 2.39 and 2.58 Å [LiO₂Cl₂, with angles of 91, 95, 118 and 122°]", "Hg1": "2 O at 2.07 Å (180° apart) and 4 Cl at 2.98 Å", "Hg2": "2 O at 2.05 Å (168° apart) and 2 Cl at 2.90 Å [HgO₂Cl₂, with angles of 75, 95 and 168°; 2 more Cl at 3.45 Å]", "O": "2 Li at 2.02 Å and 2 Hg at 2.05 and 2.07 Å", "Cl1": "2 Li at 2.58 Å (85° apart) and 4 Hg at 2.98 Å", "Cl2": "2 Li at 2.39 Å (94° apart) and 2 Hg at 2.90 Å"}, "shortest_distances_of_other_pairs_Å": {"Li–Hg": 3.18, "Hg–Hg": 3.24, "Li–Li": 3.49}, "lowest_mixture_of_other_formulas": [{"formula": "Li2HgOCl2", "space_group": "Cmc2_1", "share_of_atoms": 0.75, "formation_energy_eV_per_atom": -1.576, "structure_is_from": "our own calculations"}, {"formula": "HgO", "space_group": "Pnma", "share_of_atoms": 0.25, "formation_energy_eV_per_atom": -0.448, "structure_is_from": "the Materials Project"}], "energy_above_that_mixture_meV_per_atom": 23}, "notes_on_the_results": {"notes": ["Through its 2 O and 2 Cl, Li shares edges with 1 Li and 2 Hg, and corners with 2 Li (Li–O–Li 122°) and 6 Hg. Through its 2 O and 4 Cl, Hg1 shares edges with 4 Li and 4 Hg, and corners with 4 Li and 6 Hg (Hg–O/Cl–Hg 103 to 153°). Through its 2 O and 2 Cl, Hg2 shares corners with 8 Li and 4 Hg (Hg–O/Cl–Hg 75 to 103°).", "The strongest bonds, judged by their lengths, form layers, and the shortest contact between those is Hg–Cl at 2.90 Å. The longer bonds between the layers would make it count as three-dimensional if all were about 0.1 Å shorter, so calling it layered says little about how firmly the layers hold.", "No moments survive from a start with parallel spins.", "The band gap is direct, at Γ."]}, "run_times": {"relaxation_and_ground_state": ["r²SCAN+rVV10 single point, 2 runs (16 atoms): 6 s (24 k-points) and 15 s (32 k-points, spin-polarised) on 4 vCPUs (AMD EPYC).", "r²SCAN+rVV10 relaxation, 2 runs (16 atoms): 7 s (126 k-points, 2 steps) and 9 s (32 k-points, 8 steps) on 16 vCPUs (AMD EPYC).", "r²SCAN+rVV10 single point with band energies (16 atoms, 32 k-points, bands at 48 k-points): 5 s on 16 vCPUs (AMD EPYC).", "r²SCAN+rVV10 single point with band energies (16 atoms, 32 k-points, bands at 4 k-points): 7 s on 4 vCPUs (AMD EPYC).", "r²SCAN+rVV10+SOC single point with band energies (16 atoms, 24 k-points, bands at 10 k-points): 11 s on 16 vCPUs (AMD EPYC).", "Together these used 10 vCPU-minutes."]}}